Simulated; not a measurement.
{"formula": "FeTi(PO4)2", "space_group": "P2_1/m", "property": "band gap and magnetic moments under pressure", "method": {"name": "r²SCAN+U (U = 2.5 eV on Fe and 1.4 eV on Ti), from cells of slightly less and more volume with the shape and atoms relaxed, at 0 K", "program": "dft", "known_error": "In our tests of r²SCAN on nine mostly stiff crystals without moments, the gap's dE/d ln V was on average 1.0 eV from the measured one and its dE/dP 7 meV per GPa, though a soft crystal's error per GPa can be many times that, and those tests say nothing of a magnet's slopes."}, "notes": ["The remaining notes are on the crystal's structure and ground state.", "In our tests on oxides, the gap in r²SCAN with a U missed measured ones by 0.5 eV on average, and was about as often too wide as too narrow.", "r²SCAN+U can choose the wrong magnetic order, or give one to a crystal that really has none."], "caution": "Some of these results are doubtful; see the notes after them.", "structure": {"cell": {"a": 4.913, "b": 5.904, "c": 9.848, "beta": 90.04}, "sites": [["Fe", "2e", 0.0439, 0.25, 0.271], ["Ti", "2e", 0.4518, 0.25, 0.7747], ["P", "2e", 0.5737, 0.25, 0.0929], ["P", "2e", 0.8717, 0.25, 0.5978], ["O", "2e", 0.1699, 0.25, 0.6437], ["O", "2e", 0.2698, 0.25, 0.1069], ["O", "2e", 0.6511, 0.25, 0.9411], ["O", "2e", 0.8506, 0.25, 0.4467], ["O", "4f", 0.2859, 0.5523, 0.3317], ["O", "4f", 0.2881, 0.543, 0.8357]], "relaxed_in": "r²SCAN+U (U = 2.5 eV on Fe and 1.4 eV on Ti)", "starting_structure": "a calculated one from the Materials Project"}, "values": {"gap_slope_with_pressure_meV_per_GPa": -12.3, "gap_slope_with_log_volume_eV": 0.67, "least_direct_gap_slope_with_log_volume_eV": 0.87, "log_moment_slope_with_log_volume": 0.01, "hydrostatic_bulk_modulus_GPa": 54.8}, "ground_state": {"method": "r²SCAN+U", "program": "dft", "energy_above_hull_meV_per_atom": 26, "band_gap_eV": 1.53, "magnetic_order": "antiferromagnetic"}, "notes_on_the_results": {"notes": ["With 2% less and more volume (steps of 0.02 in ln V), and the shape and atoms relaxed, in the same magnetic order, the pressure changes by +1.12 and −1.08 GPa, which is a bulk modulus of 54.8 GPa. Each 1% of volume changes a by 0.33%, b by 0.43% and c by 0.25%, and the angles too.", "The r²SCAN+U gap changes by −13 meV when squeezed and by +13 meV when stretched, so dE/d ln V is 0.67 eV and dE/dP is −12.3 meV per GPa.", "The least direct gap changes by −18 meV when squeezed and by +17 meV when stretched, so its dE/d ln V is 0.87 eV and its dE/dP is −15.9 meV per GPa.", "The integral of the spin density's size, which is 0.33 μB per atom, changes by −0.01% when squeezed and by +0.01% when stretched, so d ln m/d ln V is 0.01.", "A slope of under 1 eV in the volume is within the method's error, so even its sign is unsure.", "The remaining notes are on the crystal's structure and ground state.", "Another structure of this formula, one from the Materials Project in space group R3, lies 7 meV per atom below the crystal."]}, "run_times": {"this_property": ["r²SCAN+U relaxation in a fixed cell, 9 runs (48 atoms, 64 k-points, spin-polarised): from 2.8 min (6 steps) to 5.6 min (7 steps) on 16 vCPUs (AMD EPYC), summing to 35 min.", "r²SCAN+U single point with band energies, 3 runs (48 atoms, 64 k-points, bands at 52 k-points, spin-polarised): 74 to 92 s each on 16 vCPUs (AMD EPYC), summing to 4.2 min.", "Together these used 10 vCPU-hours."]}}